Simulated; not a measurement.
{"formula": "CuSnTe2", "space_group": "P2/m", "property": "Bader charges", "method": {"name": "r²SCAN+rVV10, with Bader's analysis of the density", "program": "our DFT code", "known_error": "In our tests on over 100 crystals, our DFT code's and VASP's mean charges of an element differed by 0.01 e in the median, and by about 0.3 e at most, in perchlorates, where our DFT code's match a calculation with all the electrons."}, "notes": ["Sites are numbered by element in the order of the structure's list, and are given only where an element's atoms differ by 0.05 e or more.", "A Bader charge is not an oxidation state: in a salt it's usually smaller, and in an alloy it also counts how the atoms share the space.", "Our own script averages the atoms' charges, and gives any maximum of the density on a bond between two like atoms of a non-metal or metalloid to those atoms.", "Electrons between the atoms, as in an electride, count as an atom's unless the density has a maximum there.", "The values leave out spin–orbit coupling."], "values": {"mean_charges_e": {"Cu": 0.22, "Sn": 0.78, "Te": -0.5}, "charges_of_unlike_sites_e": {"Sn1": 0.73, "Sn2": 0.83}, "mean_basin_volumes_Å3": {"Cu": 15.9, "Sn": 23.0, "Te": 36.9}}, "structure": {"cell": {"a": 7.161, "b": 4.31, "c": 7.32, "beta": 93.94}, "sites": [["Cu", "2m", 0.4011, 0, 0.3492], ["Sn", "1a", 0, 0, 0], ["Sn", "1f", 0, 0.5, 0.5], ["Te", "2m", 0.2469, 0, 0.6717], ["Te", "2n", 0.2593, 0.5, 0.194]], "relaxed_in": "r²SCAN+rVV10", "starting_structure": "a calculated one from the Alexandria database"}, "ground_state": {"method": "r²SCAN+rVV10", "program": "our DFT code", "energy_above_hull_meV_per_atom": 73, "magnetic_order": "none"}, "run_times": {"this_property": ["Our DFT code, r²SCAN+rVV10 single point with Bader charges (8 atoms, 400 k-points): 17 s on 16 vCPUs (AMD EPYC)."]}}